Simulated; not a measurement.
{"material": "amorphous Sb₁₇As₁₁Se₆₁S₁₁", "nominal_atomic_percent": {"As": 11.0, "S": 11.0, "Sb": 17.0, "Se": 61.0}, "how_its_cells_were_made": "A learned potential (a NEP) cooled 6 melts of about 100 atoms (starting temperature 1200 K) at 0.7 K/ps, under 0.3 GPa, and another, PET-MAD, annealed them. VASP, in r²SCAN+rVV10 without spin, then relaxed each glass's atoms and volume at 0 K. The melts were cooled under a load, which was chosen to bring six trial glasses near their measured densities. So fast a quench leaves more disorder than a real glass has, and the composition may really crystallise or unmix.", "cell": "Number 2 of 6. One cell's values scatter about the glass's.", "atoms_in_the_cell": {"As": 11, "S": 11, "Sb": 17, "Se": 61}, "structure": {"method": "A learned potential's quench, last relaxed in r²SCAN+rVV10 by our DFT code.", "cubic_cell_side_angstrom": 14.395, "positions_angstrom": {"As": [[8.09, 13.42, 2.15], [7.91, 12.63, 11.84], [12.19, 3.68, 13.86], [7.09, 6.9, 2.5], [4.76, 13.25, 1.2], [4.38, 8.7, 3.39], [0.23, 6.21, 12.77], [7.3, 11.63, 8.69], [3.63, 11.23, 12.96], [13.2, 5.12, 9.86], [10.27, 3.57, 5.96]], "S": [[5.86, 8.97, 9.95], [10.77, 11.9, 3.43], [6.57, 11.76, 13.58], [5.78, 8.13, 13.69], [9.03, 6.21, 14.1], [12.74, 12.21, 0.23], [2.6, 1.98, 10.98], [7.96, 13.8, 8.36], [13.39, 4.79, 7.62], [9.02, 6.31, 3.47], [8.11, 6.21, 8.89]], "Sb": [[1.36, 12.66, 1.29], [14.21, 12.96, 11.87], [2.68, 2.73, 6.34], [11.54, 14.22, 3.47], [6.08, 0.36, 9.63], [8.57, 3.79, 0.03], [4.88, 4.93, 14.25], [10.58, 6.67, 1.53], [6.65, 7.15, 11.44], [7.65, 9.6, 13.82], [3.57, 8.13, 9.86], [11.02, 10.81, 13.3], [0.06, 0.63, 8.66], [0.56, 9.31, 0.01], [12.52, 10.71, 2.19], [7.55, 10.62, 4.94], [9.95, 9.13, 8.52]], "Se": [[3.54, 13.59, 13.37], [6.68, 4.01, 12.58], [1.98, 2.88, 12.92], [10.28, 2.92, 12.59], [9.72, 11.14, 7.06], [1.54, 13.65, 5.62], [0.25, 1.19, 1.01], [2.07, 6.48, 4.29], [6.01, 7.36, 4.63], [4.34, 2.76, 4.34], [12.26, 0.32, 10.14], [11.97, 1.95, 6.41], [11.25, 6.35, 10.63], [13.52, 3.19, 11.0], [12.97, 6.85, 4.17], [11.34, 12.63, 9.46], [0.51, 7.84, 3.18], [1.36, 13.08, 9.85], [7.75, 13.24, 4.55], [5.64, 10.71, 3.06], [8.96, 9.35, 11.69], [9.13, 9.65, 1.4], [14.2, 2.18, 3.1], [1.95, 8.6, 6.51], [11.22, 4.08, 1.7], [13.01, 9.95, 6.27], [8.79, 7.22, 7.04], [6.2, 4.63, 2.1], [5.16, 12.38, 9.9], [1.2, 10.64, 12.14], [7.19, 0.49, 12.03], [3.42, 7.04, 7.51], [9.55, 4.85, 9.92], [12.54, 8.67, 8.16], [3.67, 2.62, 0.14], [12.59, 1.32, 14.24], [13.79, 13.44, 6.71], [9.61, 0.86, 2.06], [12.5, 11.1, 10.92], [3.03, 14.1, 2.64], [11.73, 8.78, 4.7], [12.96, 7.82, 13.41], [6.25, 1.77, 5.23], [6.9, 3.79, 6.36], [3.32, 9.97, 5.15], [9.85, 13.09, 13.18], [2.38, 4.82, 2.58], [0.22, 11.68, 3.41], [2.14, 7.45, 13.6], [4.39, 5.93, 10.98], [3.14, 10.54, 0.85], [5.86, 11.12, 6.84], [2.3, 3.65, 9.54], [8.62, 2.87, 7.61], [6.32, 0.64, 1.55], [4.27, 3.67, 8.17], [10.38, 0.26, 5.75], [0.08, 4.38, 2.31], [3.05, 0.27, 7.12], [11.44, 5.54, 6.88], [0.41, 6.8, 10.39]]}}, "density": {"method": "The volume that VASP's r²SCAN+rVV10 gave after the learned potential's quench.", "known_error": "It was about 4% under the measured density in 32 chalcogenide glasses and films.", "g_per_cm3": 4.49}, "thermal_conductivity": {"method": "Calculated by the harmonic theory of Allen and Feldman, in r²SCAN+rVV10 without spin, by our plane-wave PAW DFT code. That relaxed the cell's atoms again at its volume, to 0.003 eV/Å, and found its force constants by perturbation theory, at 300 eV and Γ. They were interpolated to 4×4×4 wavevectors, with the long-ranged forces of the Born charges. A mode's diffusivity sums its couplings to the others by the heat flux, and we gave that sum's delta function a Gaussian's standard deviation of 0.37 meV, which is four spacings of the lower half of the modes. The modes have Bose–Einstein statistics, and the structure is frozen at every temperature. Anharmonicity, the long free paths of sound waves, any electrons' heat and a film's interfaces are left out.", "known_error": "It usually reads low, and it failed its check on changes. For about 35 chalcogenide glasses and films at room temperature, it gave a median of about 0.75 of the measured value, and 0.6 to 1.15 for eight in ten. Most bulk selenides read about 0.7, as did Ge₂Sb₂Te₅, the best-measured film, while one laboratory's films and two Te-rich glasses mostly read high. It followed the changes among bulk Ge–Ga–Se glasses, but among like tellurides it did worse than assuming none. Other temperatures are unchecked, and many such glasses soften or crystallise below 600 K.", "cautions": ["Some of these results are doubtful; see the notes after them."], "at_300_k_w_per_m_k": 0.14, "along_x_y_and_z_at_300_k_w_per_m_k": [0.159, 0.116, 0.145], "by_temperature_w_per_m_k": {"100 K": 0.129, "150 K": 0.135, "200 K": 0.138, "250 K": 0.139, "300 K": 0.14, "400 K": 0.141, "500 K": 0.141, "600 K": 0.141}, "notes_on_the_results": {"cautions": ["In this cell, some interpolated modes away from Γ are imaginary, and are left out."]}}, "run_times": ["r²SCAN+rVV10 relaxation, perturbation theory with a field and Allen–Feldman sums in our DFT code (100 atoms): 1,188 s on 16 vCPUs (AMD EPYC)."]}